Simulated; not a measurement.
{"series": "recombinative desorption, as the crystal changes (reaction: H* + H* → H₂(g); face: (001)-2×1; cover of the other sites: none; strain: that of growth on Si; at the two atoms of one dimer (Ge–H and Ge–H))", "what_changes": "the crystal", "about": "These values are gathered from the members' own records, and the series may have further members that aren't given here. A pair of members is compared in the methods that have both. The methods disagree on it if two put it in opposite orders, each by more than any stated margin, and it's otherwise too close to tell if one is within that margin. Signs are counted likewise. A percentage is null where the mean size is within the margin. Agreement between methods doesn't show that they're right.", "quantities": [{"quantity": "the barrier from the lowest earlier minimum on the surface to the saddle, in eV", "methods_and_checks": ["Plane-wave PAW DFT on slabs in the DFT code, with no zero-point terms. A learned potential proposed the structures, r²SCAN+rVV10 converged them, and any other method is a single point on those. This sort of step missed our check against measurements. Against 6 measured barriers to the desorption of H₂ from Si, Ge and diamond, and of HCl and HBr from Ge, with zero-point terms added and the lowest of our mechanisms for each, r²SCAN+rVV10 was off by 0.33 eV on average (15% of their mean size), and too high in 4. On the same structures the error was 0.34 eV (15%) in HSE06-D3(BJ), 0.43 eV (19%) in rev-vdW-DF2, 0.49 eV (21%) in RPBE. Of 8 differences over 0.3 eV between those cases, r²SCAN+rVV10 had the right sign in 8, and was off by 0.63 eV (39%) on average. Most of the references rest on desorption peaks with an assumed prefactor, and are uncertain by about 15%. The largest misses, on diamond, are each for one mechanism. RPBE has no dispersion term, so can put a state that dispersion binds, as it does a large adsorbed molecule, far too high. The methods' agreement is therefore also counted without it."], "members": [{"member": "Si", "note": "Its own record lists a doubt.", "r²SCAN+rVV10": 2.02, "HSE06-D3(BJ)": 2.03, "rev-vdW-DF2": 1.79, "RPBE": 1.83}, {"member": "Si₀.₅Ge₀.₅", "note": "Its own record lists a doubt.", "r²SCAN+rVV10": 2.0, "HSE06-D3(BJ)": 2.0, "rev-vdW-DF2": 1.73, "RPBE": 1.76}, {"member": "Si₀.₇₅Ge₀.₂₅", "note": "Its own record lists a doubt.", "r²SCAN+rVV10": 2.0, "HSE06-D3(BJ)": 2.01, "rev-vdW-DF2": 1.76, "RPBE": 1.78}], "agreement": {"margin": 0.03, "all methods but RPBE": {"on_each_member's_sign": {"agree": 3, "disagree": 0}, "on_each_pair's_order": {"agree": 0, "disagree": 0, "too_close_to_tell": 3}}, "all methods": {"on_each_member's_sign": {"agree": 3, "disagree": 0}, "on_each_pair's_order": {"agree": 0, "disagree": 0, "too_close_to_tell": 3}}, "HSE06-D3(BJ) against r²SCAN+rVV10": {"on_each_member's_sign": {"agree": 3, "disagree": 0}, "on_each_pair's_order": {"agree": 0, "disagree": 0, "too_close_to_tell": 3}, "mean_difference": 0.00667, "mean_absolute_difference_as_percent_of_the_mean_size": 0.3, "mean_absolute_difference_in_changes_between_members_as_percent_of_their_mean_size": null}, "rev-vdW-DF2 against r²SCAN+rVV10": {"on_each_member's_sign": {"agree": 3, "disagree": 0}, "on_each_pair's_order": {"agree": 0, "disagree": 0, "too_close_to_tell": 3}, "mean_difference": -0.247, "mean_absolute_difference_as_percent_of_the_mean_size": 12.3, "mean_absolute_difference_in_changes_between_members_as_percent_of_their_mean_size": null}, "RPBE against r²SCAN+rVV10": {"on_each_member's_sign": {"agree": 3, "disagree": 0}, "on_each_pair's_order": {"agree": 0, "disagree": 0, "too_close_to_tell": 3}, "mean_difference": -0.217, "mean_absolute_difference_as_percent_of_the_mean_size": 10.8, "mean_absolute_difference_in_changes_between_members_as_percent_of_their_mean_size": null}}}, {"quantity": "the largest rise on the whole way from the reactants to the products, any desorption included, in eV", "methods_and_checks": ["Plane-wave PAW DFT on slabs in the DFT code, with no zero-point terms. A learned potential proposed the structures, r²SCAN+rVV10 converged them, and any other method is a single point on those. This sort of step missed our check against measurements. Against 6 measured barriers to the desorption of H₂ from Si, Ge and diamond, and of HCl and HBr from Ge, with zero-point terms added and the lowest of our mechanisms for each, r²SCAN+rVV10 was off by 0.33 eV on average (15% of their mean size), and too high in 4. On the same structures the error was 0.34 eV (15%) in HSE06-D3(BJ), 0.43 eV (19%) in rev-vdW-DF2, 0.49 eV (21%) in RPBE. Of 8 differences over 0.3 eV between those cases, r²SCAN+rVV10 had the right sign in 8, and was off by 0.63 eV (39%) on average. Most of the references rest on desorption peaks with an assumed prefactor, and are uncertain by about 15%. The largest misses, on diamond, are each for one mechanism. RPBE has no dispersion term, so can put a state that dispersion binds, as it does a large adsorbed molecule, far too high. The methods' agreement is therefore also counted without it."], "members": [{"member": "Si", "note": "Its own record lists a doubt.", "r²SCAN+rVV10": 2.02, "HSE06-D3(BJ)": 2.03, "rev-vdW-DF2": 1.79, "RPBE": 1.83}, {"member": "Si₀.₅Ge₀.₅", "note": "Its own record lists a doubt.", "r²SCAN+rVV10": 2.0, "HSE06-D3(BJ)": 2.0, "rev-vdW-DF2": 1.73, "RPBE": 1.76}, {"member": "Si₀.₇₅Ge₀.₂₅", "note": "Its own record lists a doubt.", "r²SCAN+rVV10": 2.0, "HSE06-D3(BJ)": 2.01, "rev-vdW-DF2": 1.76, "RPBE": 1.78}], "agreement": {"margin": 0.03, "all methods but RPBE": {"on_each_member's_sign": {"agree": 3, "disagree": 0}, "on_each_pair's_order": {"agree": 0, "disagree": 0, "too_close_to_tell": 3}}, "all methods": {"on_each_member's_sign": {"agree": 3, "disagree": 0}, "on_each_pair's_order": {"agree": 0, "disagree": 0, "too_close_to_tell": 3}}, "HSE06-D3(BJ) against r²SCAN+rVV10": {"on_each_member's_sign": {"agree": 3, "disagree": 0}, "on_each_pair's_order": {"agree": 0, "disagree": 0, "too_close_to_tell": 3}, "mean_difference": 0.00667, "mean_absolute_difference_as_percent_of_the_mean_size": 0.3, "mean_absolute_difference_in_changes_between_members_as_percent_of_their_mean_size": null}, "rev-vdW-DF2 against r²SCAN+rVV10": {"on_each_member's_sign": {"agree": 3, "disagree": 0}, "on_each_pair's_order": {"agree": 0, "disagree": 0, "too_close_to_tell": 3}, "mean_difference": -0.247, "mean_absolute_difference_as_percent_of_the_mean_size": 12.3, "mean_absolute_difference_in_changes_between_members_as_percent_of_their_mean_size": null}, "RPBE against r²SCAN+rVV10": {"on_each_member's_sign": {"agree": 3, "disagree": 0}, "on_each_pair's_order": {"agree": 0, "disagree": 0, "too_close_to_tell": 3}, "mean_difference": -0.217, "mean_absolute_difference_as_percent_of_the_mean_size": 10.8, "mean_absolute_difference_in_changes_between_members_as_percent_of_their_mean_size": null}}}, {"quantity": "the reaction energy, in eV", "methods_and_checks": ["Plane-wave PAW DFT on slabs in the DFT code, with no zero-point terms. A learned potential proposed the structures, r²SCAN+rVV10 converged them, and any other method is a single point on those. This sort of step missed our check against measurements. Against 6 measured barriers to the desorption of H₂ from Si, Ge and diamond, and of HCl and HBr from Ge, with zero-point terms added and the lowest of our mechanisms for each, r²SCAN+rVV10 was off by 0.33 eV on average (15% of their mean size), and too high in 4. On the same structures the error was 0.34 eV (15%) in HSE06-D3(BJ), 0.43 eV (19%) in rev-vdW-DF2, 0.49 eV (21%) in RPBE. Of 8 differences over 0.3 eV between those cases, r²SCAN+rVV10 had the right sign in 8, and was off by 0.63 eV (39%) on average. Most of the references rest on desorption peaks with an assumed prefactor, and are uncertain by about 15%. The largest misses, on diamond, are each for one mechanism. RPBE has no dispersion term, so can put a state that dispersion binds, as it does a large adsorbed molecule, far too high. The methods' agreement is therefore also counted without it."], "members": [{"member": "Si", "note": "Its own record lists a doubt.", "r²SCAN+rVV10": 1.33, "HSE06-D3(BJ)": 1.3, "rev-vdW-DF2": 0.97, "RPBE": 0.81}, {"member": "Si₀.₅Ge₀.₅", "note": "Its own record lists a doubt.", "r²SCAN+rVV10": 1.22, "HSE06-D3(BJ)": 1.19, "rev-vdW-DF2": 0.81, "RPBE": 0.66}, {"member": "Si₀.₇₅Ge₀.₂₅", "note": "Its own record lists a doubt.", "r²SCAN+rVV10": 1.27, "HSE06-D3(BJ)": 1.25, "rev-vdW-DF2": 0.9, "RPBE": 0.75}], "agreement": {"margin": 0.03, "all methods but RPBE": {"on_each_member's_sign": {"agree": 3, "disagree": 0}, "on_each_pair's_order": {"agree": 3, "disagree": 0}}, "all methods": {"on_each_member's_sign": {"agree": 3, "disagree": 0}, "on_each_pair's_order": {"agree": 3, "disagree": 0}}, "HSE06-D3(BJ) against r²SCAN+rVV10": {"on_each_member's_sign": {"agree": 3, "disagree": 0}, "on_each_pair's_order": {"agree": 3, "disagree": 0}, "mean_difference": -0.0267, "mean_absolute_difference_as_percent_of_the_mean_size": 2.1, "mean_absolute_difference_in_changes_between_members_as_percent_of_their_mean_size": 9.1}, "rev-vdW-DF2 against r²SCAN+rVV10": {"on_each_member's_sign": {"agree": 3, "disagree": 0}, "on_each_pair's_order": {"agree": 3, "disagree": 0}, "mean_difference": -0.38, "mean_absolute_difference_as_percent_of_the_mean_size": 29.8, "mean_absolute_difference_in_changes_between_members_as_percent_of_their_mean_size": 45.5}, "RPBE against r²SCAN+rVV10": {"on_each_member's_sign": {"agree": 3, "disagree": 0}, "on_each_pair's_order": {"agree": 3, "disagree": 0}, "mean_difference": -0.533, "mean_absolute_difference_as_percent_of_the_mean_size": 41.9, "mean_absolute_difference_in_changes_between_members_as_percent_of_their_mean_size": 36.4}}}]}